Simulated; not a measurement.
{"formula": "C2H10AlB5N2O10", "space_group": "Pc", "property": "surface energy and band edges", "of": {"face": "(1 0 0)", "terminations": ["H, with OH2 at 0.67 Å beneath it as cut", "O, with BO at 0.15 Å beneath it as cut"]}, "method": {"name": "r²SCAN+rVV10 on a slab, with HSE06 for the band edges that are marked so", "program": "dft", "known_error": "In our tests on ten faces, ionisation energies were on average 0.4 eV off in HSE06 and 0.8 in r²SCAN, and up to 1.1 and 1.7 too low (MgO), and seven faces' affinities 0.3 and 0.4 eV off on average, and up to 0.9 and 1.2; the surface energy is untested."}, "notes": ["The cut parts groups that share a corner in the crystal, and leaves the bridging O on only one of them. Such a face may bond again in a way that wasn't found, and lie much lower.", "The band edges are the crystal's own, and leave out the face's states in the gap, which either side may hold.", "The cut breaks 2.4 B–O (1.45 Å) bonds per nm², besides 4.8 H···O (1.65 to 1.78 Å) hydrogen bonds, for the two new faces together.", "The slab's two sides differ, so its energy and stress are their means, and any pair of numbers is in the order of the terminations.", "The slab is bare and stoichiometric. A learned potential (PET-OMat) chose its cut and starting positions, from which r²SCAN+rVV10 relaxed it, with its middle held. A reconstruction may have been missed.", "The remaining notes are on the crystal's structure and ground state.", "The gap in r²SCAN+rVV10 is typically 20 to 30% too narrow, by our tests."], "values": {"mean_surface_energy_J_per_m2": 0.69, "ionisation_energy_eV": [6.47, 8.7], "electron_affinity_eV": [0.58, 2.82], "ionisation_energy_hse06_eV": [7.27, 9.56], "electron_affinity_hse06_eV": [0.07, 2.36], "filled_surface_states_above_valence_top_eV": 0.23, "mean_tensile_surface_stress_averaged_over_directions_N_per_m": 0.0, "outer_atoms_move_out_from_slab_middle_A": [{"H": -0.16}, {"O": 0.01}]}, "structure": {"cell": {"a": 6.657, "b": 7.963, "c": 10.382, "beta": 98.04}, "sites": [["N", "2a", 0, 0.1068, 0], ["N", "2a", 0.0525, 0.3129, 0.6808], ["H", "2a", 0.0783, 0.0692, 0.7558], ["H", "2a", 0.0804, 0.4362, 0.7072], ["H", "2a", 0.1519, 0.1141, 0.043], ["H", "2a", 0.1384, 0.2826, 0.6074], ["H", "2a", 0.2591, 0.2128, 0.8336], ["H", "2a", 0.8017, 0.2205, 0.8511], ["H", "2a", 0.9085, 0.1346, 0.0718], ["H", "2a", 0.8992, 0.3048, 0.6435], ["H", "2a", 0.9636, -0.012, 0.9663], ["H", "2a", 0.9856, 0.3561, 0.9359], ["Al", "2a", 0.5016, 0.1953, 0.4801], ["B", "2a", 0.105, 0.262, 0.3686], ["B", "2a", 0.3682, 0.3158, 0.2167], ["B", "2a", 0.5589, 0.12, 0.0944], ["B", "2a", 0.5964, 0.4566, 0.6666], ["B", "2a", 0.7413, 0.2931, 0.2765], ["C", "2a", 0.0998, 0.1976, 0.7926], ["C", "2a", 0.9604, 0.2311, 0.8937], ["O", "2a", 0.169, 0.3202, 0.2572], ["O", "2a", 0.2377, 0.2118, 0.474], ["O", "2a", 0.3749, 0.1781, 0.1217], ["O", "2a", 0.406, 0.4765, 0.1585], ["O", "2a", 0.5387, 0.2799, 0.3271], ["O", "2a", 0.5712, -0.013, 0.4945], ["O", "2a", 0.6296, 0.3056, 0.6107], ["O", "2a", 0.7355, 0.1729, 0.1679], ["O", "2a", 0.7615, 0.4629, 0.2321], ["O", "2a", 0.9022, 0.2482, 0.3795]], "relaxed_in": "r²SCAN+rVV10", "starting_structure": "a measured one from the Crystallography Open Database", "slab": {"atoms": 180, "thickness_A": 19.8, "surface_cell": {"a": 7.96, "b": 10.38, "gamma": 90.0}}}, "ground_state": {"method": "r²SCAN+rVV10", "program": "dft", "energy_above_hull_meV_per_atom": 46, "magnetic_order": "none"}, "notes_on_the_results": {"notes": ["Relaxing forms new H–O bonds of 0.99 Å."]}, "run_times": {"this_property": ["The learned potential PET-OMat, first guess at the structure, which DFT may not use (60 atoms): 20 s on 4 vCPUs (AMD EPYC).", "The learned potential PET-OMat, screening and relaxations of candidate slabs, 6 runs: from 7.3 min (at most 128 atoms, 1 face) to 20 min (at most 200 atoms, 7 faces) on 16 vCPUs, summing to 69 min.", "r²SCAN+rVV10 single point, 15 runs: from 17 s (60 atoms, 30 k-points) to 2.0 min (180 atoms, 8 k-points, cell with vacuum) on 16 vCPUs (Intel Xeon), summing to 12 min.", "r²SCAN+rVV10 relaxation in a fixed cell, 4 runs (6 k-points, cell with vacuum): from 78 s (120 atoms, 13 steps) to 2.1 min (180 atoms, 8 steps) on 16 vCPUs (Intel Xeon), summing to 7.0 min.", "r²SCAN+rVV10 single point with band energies, 4 runs: from 10 s (60 atoms, 12 k-points, bands at 1 k-point) to 3.3 min (180 atoms, 6 k-points, bands at 14 k-points, cell with vacuum) on 16 vCPUs (Intel Xeon), summing to 6.5 min.", "HSE06 single point, 3 runs: from 39 s (60 atoms, 12 k-points) to 2.0 min (120 atoms, 4 k-points, cell with vacuum) on 16 vCPUs (Intel Xeon), summing to 4.0 min.", "Together these used 26 vCPU-hours.", "These runs were for 5 cuts of its faces together."]}}